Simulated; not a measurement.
{"material": "amorphous SiO₂/largely crystalline HfO₂ with an oxide layer of 75% Nb and 25% Li", "family": "dipole layers between amorphous silica and largely crystalline hafnia", "design": {"dopant": "Li", "codopant": "Nb", "share": 75}, "added_cations_1e14_per_cm2": {"Li": 1.81, "Nb": 5.44}, "method": "Learned potentials made this structure. NEP89 quenched the two films, and PET-MAD relaxed them, and then, with every mass set to 25 u, melted the middle of the stack at 5000 K, held it at 3200 K for 4.5 ps, cooled it to 1400 K in 9 ps and then to 100 K, and relaxed it. r²SCAN at 500 eV (PAW, Γ point, dipole correction) then relaxed it for up to 12 steps, towards 0.12 eV/Å. Atoms tagged 0 stayed where the potentials put them, and those tagged 2 moved as one body. The undoped stacks' and crystalline oxides' values were calculated beforehand in the DFT code, with the same PAW files. A threshold shift is the vacuum step of a blank, which is the same stack with a layer of HfO₂, less this stack's.", "check_against_measurements": "This method missed its check: for six elements, differences between mean shifts were 0.32 V off, where 0.25 was allowed and predicting no change gives 0.44. That supports a large change's direction, and not its size. The other quantities are unchecked. No measured shift was compared for Li. No measured shift was compared for Nb.", "limits": "There is no silicon channel, gate metal or fixed charge, and the layer was put at the interface by hand. The potentials have no explicit long-range electrostatics. PET-MAD's energies favour large dipoles more than r²SCAN's do, so it probably exaggerates differences between layers. The slab's free faces can set its gap. The melt's height is fixed by an assumed volume for each oxide, which the added thickness mostly repeats.", "note": "This is one small glass. Its step scatters from glass to glass by 0.6 to 1.2 V, depending on the layer, so only the mean of many is a prediction. A state's shares are as the DFT code divides it among the atoms, and another division would give other shares.", "zero_of_the_shifts": "The blank only adds HfO₂ to HfO₂, which should shift nothing, yet its vacuum step lies 0.26 ± 0.05 V from that of the stack with no layer, for an unknown cause. So the zero of these shifts is unsure by about that much, and those from the blank were mostly more negative than the measured ones.", "threshold_shift_of_all_cells_V": {"mean": -0.38, "standard_error": 0.066, "cells": 128, "mean_from_the_stack_with_no_layer": -0.116}, "r2SCAN": {"vacuum_step_hafnia_less_silica_eV": -0.959, "slab_gap_eV": 2.914, "highest_filled_state_shares": {"O": 0.94, "Si": 0.0, "Hf": 0.05, "Nb": 0.0, "Li": 0.01}, "lowest_empty_state_shares": {"O": 0.31, "Si": 0.01, "Hf": 0.01, "Nb": 0.66, "Li": 0.0}, "threshold_shift_V": -0.01, "largest_force_left_eV_per_angstrom": 1.093, "dopants": {"Li": {"effective_coordination_number": 3.82, "oxygen_bond_angstrom": 1.971, "share_of_its_oxygens_on_Si": 0.12, "share_of_its_oxygens_on_Hf": 0.62}, "Nb": {"effective_coordination_number": 4.02, "oxygen_bond_angstrom": 1.892, "share_of_its_oxygens_on_Si": 0.39, "share_of_its_oxygens_on_Hf": 0.35}}, "Si_O_Si_bridges": 43, "oxygens_on_one_Si": 10, "O_O_bonds": 0}, "structure_from_the_learned_potentials": {"cell_angstrom": [10.5, 10.5, 29.0], "elements": "O O O Si O O Si O O Si Si Si O O Si Si O Si O Si O Si Si Si O O Si O Si O O O Si Si O O Si O O Si O O Si O O O O O O O O O O Si O Si Si O O Si O O O O O O O O Si O O O O Hf Hf O O O O O O O O Hf Hf O O Hf O O O Hf O O O O Hf Hf O O O O Hf O Hf O O O Hf O Hf Hf O O O O O Hf Hf Hf O O O Hf Hf O O Hf O Hf O O O Hf O Hf O O O O Hf O Hf O O O O Nb O O Nb O O O Li O Nb Nb Nb O O O Li O O O Nb O", "tags": "011011110011110001000010000011011101011110111101000011001110011110001010212112212221211212111111112222111222212212111221122122111222221121122211111111111111111111111111", "positions_angstrom": [[9.99, 1.163, 5.245], [6.437, 1.379, 10.828], [4.53, 0.712, 12.734], [6.334, 0.602, 7.035], [10.108, 8.451, 9.234], [9.665, 4.684, 11.568], [8.332, 3.791, 11.77], [1.76, 0.428, 11.39], [8.33, 4.993, 7.737], [7.31, 4.896, 9.001], [0.332, 1.583, 9.025], [4.522, 8.563, 9.783], [7.952, 9.56, 10.567], [0.362, 2.789, 10.069], [10.016, 8.405, 7.625], [2.273, 7.023, 6.855], [2.165, 5.665, 5.957], [9.52, 9.569, 10.244], [5.89, 4.426, 8.321], [10.462, 2.546, 6.034], [2.137, 4.033, 8.026], [7.879, 7.685, 5.811], [4.27, 4.61, 11.626], [8.198, 4.75, 6.12], [9.816, 9.944, 7.124], [5.176, 10.099, 6.483], [4.969, 8.501, 6.705], [7.59, 0.715, 6.016], [4.541, 1.102, 14.319], [7.132, 6.348, 9.735], [8.616, 7.689, 7.249], [7.61, 4.439, 13.1], [0.545, 4.075, 11.0], [0.845, 10.126, 12.412], [2.608, 6.528, 8.38], [7.696, 3.843, 10.244], [9.007, 10.452, 5.8], [1.453, 3.597, 12.233], [3.641, 4.753, 10.135], [6.771, 10.5, 10.015], [3.885, 1.259, 10.172], [3.49, 7.952, 6.26], [6.313, 6.645, 11.123], [10.236, 9.277, 11.661], [9.763, 0.557, 9.668], [4.63, 3.072, 11.866], [8.546, 9.016, 5.048], [8.826, 2.368, 12.472], [6.987, 0.029, 8.4], [0.841, 7.789, 6.904], [8.214, 6.169, 5.278], [1.482, 3.083, 5.673], [4.875, 7.365, 10.788], [4.898, 1.579, 11.403], [6.249, 7.796, 5.967], [5.566, 3.624, 6.922], [2.42, 5.144, 9.179], [7.293, 7.185, 12.313], [1.722, 0.764, 8.824], [2.477, 4.132, 6.441], [10.492, 2.224, 7.617], [3.368, 0.275, 15.144], [5.443, 9.713, 10.382], [3.025, 9.188, 9.853], [3.39, 5.302, 12.784], [5.664, 2.043, 7.235], [4.088, 3.887, 6.294], [4.992, 8.235, 8.294], [2.638, 0.263, 10.043], [6.736, 4.058, 5.874], [1.13, 5.294, 10.121], [9.41, 3.754, 5.69], [3.532, 0.402, 21.938], [8.911, 0.398, 19.668], [2.119, 5.658, 22.423], [2.849, 7.867, 17.907], [2.234, 9.098, 20.214], [8.74, 2.16, 23.903], [8.742, 9.156, 23.904], [2.703, 5.658, 20.19], [1.004, 0.409, 22.138], [6.255, 3.91, 22.138], [0.682, 9.16, 23.95], [9.453, 5.686, 17.322], [10.036, 0.408, 23.53], [10.454, 3.95, 17.474], [2.194, 0.421, 18.195], [2.12, 9.158, 22.424], [7.698, 5.668, 20.442], [8.741, 5.66, 23.905], [2.731, 3.183, 17.915], [9.041, 3.963, 19.893], [7.636, 2.16, 20.252], [5.214, 4.316, 19.122], [10.096, 5.584, 19.598], [10.093, 9.159, 19.913], [3.565, 7.502, 19.798], [4.009, 3.647, 16.371], [8.783, 7.403, 21.946], [3.49, 9.156, 23.896], [8.784, 0.404, 21.947], [0.682, 2.16, 23.951], [0.944, 9.139, 18.342], [4.752, 1.904, 19.677], [3.443, 3.772, 19.788], [6.256, 0.411, 22.138], [3.53, 3.906, 21.94], [1.002, 3.908, 22.135], [4.783, 7.408, 23.525], [3.431, 7.674, 15.063], [7.372, 9.16, 22.431], [2.118, 2.16, 22.423], [7.612, 9.156, 20.242], [5.93, 2.159, 23.952], [1.037, 9.212, 16.251], [7.898, 4.192, 18.249], [5.273, 7.056, 18.948], [4.783, 0.408, 23.524], [10.036, 3.908, 23.529], [0.813, 2.139, 17.912], [2.257, 2.16, 20.339], [1.005, 7.408, 22.137], [6.257, 7.41, 22.14], [6.324, 2.74, 18.721], [4.783, 3.908, 23.524], [5.93, 5.658, 23.952], [7.874, 7.193, 18.267], [6.391, 8.693, 18.627], [2.378, 4.424, 15.451], [7.37, 2.16, 22.43], [3.488, 2.157, 23.894], [3.49, 5.66, 23.895], [0.683, 5.658, 23.95], [10.036, 7.408, 23.529], [4.236, 2.634, 14.639], [9.088, 7.329, 19.86], [3.532, 7.404, 21.939], [5.619, 8.718, 16.769], [7.288, 0.396, 18.165], [8.781, 3.907, 21.947], [7.371, 5.659, 22.432], [5.93, 9.161, 23.951], [3.42, 0.436, 19.796], [1.706, 9.3, 13.484], [1.01, 6.393, 13.698], [8.351, 9.877, 15.653], [0.237, 0.674, 13.534], [7.291, 0.627, 16.154], [0.686, 1.577, 15.807], [4.762, 9.428, 19.616], [1.757, 4.814, 13.763], [8.336, 2.141, 15.496], [5.68, 2.437, 16.906], [10.399, 3.858, 14.361], [6.563, 5.683, 18.918], [10.424, 7.38, 17.955], [9.694, 2.259, 14.218], [7.555, 6.128, 13.981], [4.25, 7.368, 16.564], [5.738, 5.249, 11.649], [10.106, 2.218, 19.605], [4.538, 5.509, 16.722], [2.469, 7.577, 13.515], [6.041, 6.325, 14.762], [10.148, 0.312, 18.039], [8.772, 6.057, 15.466], [1.536, 10.455, 15.115], [5.943, 0.504, 14.854]]}, "structure_after_r2SCAN": {"cell_angstrom": [10.5, 10.5, 29.0], "elements": "O O O Si O O Si O O Si Si Si O O Si Si O Si O Si O Si Si Si O O Si O Si O O O Si Si O O Si O O Si O O Si O O O O O O O O O O Si O Si Si O O Si O O O O O O O O Si O O O O Hf Hf O O O O O O O O Hf Hf O O Hf O O O Hf O O O O Hf Hf O O O O Hf O Hf O O O Hf O Hf Hf O O O O O Hf Hf Hf O O O Hf Hf O O Hf O Hf O O O Hf O Hf O O O O Hf O Hf O O O O Nb O O Nb O O O Li O Nb Nb Nb O O O Li O O O Nb O", "tags": "011011110011110001000010000011011101011110111101000011001110011110001010212112212221211212111111112222111222212212111221122122111222221121122211111111111111111111111111", "positions_angstrom": [[9.99, 1.163, 5.245], [6.503, 1.407, 10.705], [4.567, 0.629, 12.453], [6.334, 0.602, 7.035], [10.12, 8.409, 9.224], [9.773, 4.75, 11.578], [8.388, 3.967, 11.865], [1.799, 0.454, 11.25], [8.33, 4.993, 7.737], [7.31, 4.896, 9.001], [0.362, 1.559, 9.001], [4.546, 8.557, 9.788], [8.004, 9.57, 10.586], [0.381, 2.768, 10.039], [10.016, 8.405, 7.625], [2.273, 7.023, 6.855], [2.165, 5.665, 5.957], [9.563, 9.534, 10.242], [5.89, 4.426, 8.321], [10.462, 2.546, 6.034], [2.137, 4.033, 8.026], [7.879, 7.685, 5.811], [4.297, 4.591, 11.583], [8.198, 4.75, 6.12], [9.816, 9.944, 7.124], [5.176, 10.099, 6.483], [4.969, 8.501, 6.705], [7.59, 0.715, 6.016], [4.937, 0.884, 14.007], [7.079, 6.344, 9.74], [8.616, 7.689, 7.249], [7.794, 4.819, 13.127], [0.588, 3.991, 11.039], [1.021, 10.011, 12.284], [2.608, 6.528, 8.38], [7.743, 3.936, 10.314], [9.007, 10.452, 5.8], [1.306, 3.338, 12.334], [3.767, 4.793, 10.057], [6.82, 10.479, 10.005], [3.947, 1.259, 9.958], [3.49, 7.952, 6.26], [6.29, 6.66, 11.156], [10.34, 9.185, 11.614], [9.822, 0.514, 9.655], [4.639, 3.046, 11.711], [8.546, 9.016, 5.048], [8.805, 2.521, 12.584], [6.987, 0.029, 8.4], [0.841, 7.789, 6.904], [8.214, 6.169, 5.278], [1.482, 3.083, 5.673], [4.837, 7.352, 10.792], [4.946, 1.585, 11.202], [6.249, 7.796, 5.967], [5.566, 3.624, 6.922], [2.482, 5.135, 9.181], [7.227, 7.343, 12.286], [1.746, 0.76, 8.704], [2.477, 4.132, 6.441], [10.492, 2.224, 7.617], [3.695, 0.298, 14.91], [5.496, 9.686, 10.38], [3.058, 9.196, 9.795], [3.283, 5.109, 12.731], [5.664, 2.043, 7.235], [4.088, 3.887, 6.294], [4.992, 8.235, 8.294], [2.686, 0.274, 9.911], [6.736, 4.058, 5.874], [1.287, 5.212, 10.246], [9.41, 3.754, 5.69], [4.056, -0.23, 21.55], [9.44, -0.214, 19.341], [2.643, 5.027, 22.034], [3.401, 7.391, 17.554], [2.823, 8.496, 19.85], [9.264, 1.528, 23.514], [9.266, 8.524, 23.515], [3.383, 5.043, 19.756], [1.528, -0.223, 21.749], [6.779, 3.278, 21.75], [1.206, 8.528, 23.561], [10.101, 5.274, 16.903], [10.56, -0.224, 23.142], [10.833, 3.36, 17.52], [2.804, -0.161, 17.883], [2.644, 8.527, 22.035], [8.143, 5.033, 20.006], [9.265, 5.028, 23.517], [3.181, 2.611, 17.64], [9.531, 3.358, 19.407], [8.12, 1.485, 19.837], [5.584, 3.541, 18.098], [10.608, 5.048, 19.331], [10.647, 8.509, 19.571], [4.159, 6.903, 19.386], [4.554, 3.102, 16.18], [9.307, 6.771, 21.557], [4.014, 8.524, 23.508], [9.308, -0.228, 21.558], [1.206, 1.528, 23.562], [1.536, 8.606, 18.026], [5.339, 1.383, 19.453], [4.061, 3.122, 19.4], [6.78, -0.221, 21.749], [4.055, 3.274, 21.551], [1.527, 3.277, 21.746], [5.308, 6.777, 23.136], [3.915, 7.601, 14.753], [7.896, 8.528, 22.042], [2.642, 1.528, 22.034], [8.145, 8.494, 19.903], [6.454, 1.527, 23.563], [1.548, 8.824, 15.939], [8.251, 3.422, 17.846], [5.798, 6.469, 18.311], [5.307, -0.224, 23.135], [10.56, 3.276, 23.14], [1.338, 1.584, 17.823], [2.795, 1.545, 19.929], [1.529, 6.776, 21.748], [6.781, 6.778, 21.751], [6.878, 1.925, 18.201], [5.308, 3.276, 23.135], [6.454, 5.026, 23.563], [8.5, 6.602, 17.858], [6.983, 8.123, 18.303], [2.78, 3.409, 15.219], [7.894, 1.528, 22.041], [4.013, 1.525, 23.505], [4.014, 5.028, 23.506], [1.207, 5.026, 23.561], [10.56, 6.776, 23.14], [5.151, 2.434, 14.366], [9.63, 6.724, 19.538], [4.057, 6.772, 21.55], [6.099, 8.645, 16.526], [7.903, -0.4, 17.758], [9.305, 3.275, 21.558], [7.895, 5.028, 22.043], [6.454, 8.529, 23.562], [4.038, -0.173, 19.444], [2.008, 9.136, 13.199], [1.335, 5.983, 14.41], [8.193, 8.637, 14.849], [0.428, 0.492, 13.457], [7.337, -0.536, 15.693], [1.017, 1.188, 15.74], [5.377, 8.77, 19.353], [1.878, 4.361, 13.932], [8.628, 1.112, 15.294], [6.007, 1.326, 16.585], [10.457, 3.581, 14.762], [7.068, 4.986, 18.4], [11.116, 6.795, 17.558], [9.805, 1.979, 14.177], [7.864, 6.51, 14.017], [4.759, 6.989, 16.133], [5.725, 5.28, 11.744], [10.6, 1.576, 19.463], [4.535, 5.121, 16.12], [2.523, 7.236, 13.572], [6.424, 6.487, 15.036], [10.74, -0.257, 17.81], [9.178, 6.014, 15.239], [1.901, 10.228, 14.926], [6.235, -0.048, 14.236]]}, "run_times": ["melt and quench of 2 cells with the learned potential PET-MAD, 64 runs (168 atoms): 2,368 to 6,025 s each on 4 vCPUs (AMD EPYC, Intel Xeon).", "r²SCAN relaxation, 128 runs (168 atoms): 86 to 1,017 s each on 16 vCPUs (AMD EPYC, Intel Xeon).", "HSE06 single point, 4 runs (168 atoms): 381 to 480 s each on 16 vCPUs (AMD EPYC)."]}